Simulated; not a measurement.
{"formula": "CuAlSe2", "space_group": "I-42d", "property": "vacancy", "of": {"defect": "Cu vacancy", "charge": 0}, "method": {"name": "r²SCAN supercell, relaxed in a fixed cell", "program": "dft", "known_error": "In 25 pure metals the vacancy's energy was 0.3 eV from the measured one on average and up to 1.1 eV off, and five vacancies other than O's in compounds with a gap were 0.2 to 1.1 eV too low; no alloy or metallic compound was checked, and of magnetic compounds only two oxides, whose O vacancies were 0.3 and 0.9 eV too high."}, "notes": ["It is in a supercell of 64 atoms that repeats every 11.2 Å.", "In the compound the chemical potential of Cu is at most its element's, and wherever it is lower, the vacancy costs less by as much.", "This functional tends to spread holes that may really be localised, with a distortion and a deep level, and no starting structure was made to localise one.", "Only the neutral defect was calculated, though in a crystal with a gap a charged one may cost less.", "The remaining notes are on the crystal's structure and ground state.", "r²SCAN puts Cu's and Ag's filled d levels too high, so such a compound's gap is typically 0.6 to 1.1 eV too narrow, and can close."], "caution": "Some of these results are doubtful; see the notes after them.", "structure": {"cell": {"a": 5.595, "c": 11.049}, "sites": [["Cu", "4a", 0, 0, 0], ["Al", "4b", 0, 0, 0.5], ["Se", "8d", 0.2526, 0.25, 0.125]], "relaxed_in": "r²SCAN", "starting_structure": "a measured one from the Crystallography Open Database"}, "values": {"formation_energy_with_its_atom_put_in_its_element_eV": 0.23, "the_same_with_no_atom_moved_eV": 0.41, "element_as": "fcc Cu (space group Fm-3m)", "change_of_net_moment_muB": null}, "ground_state": {"method": "r²SCAN", "program": "dft", "energy_above_hull_meV_per_atom": 0, "magnetic_order": "none"}, "notes_on_the_results": {"notes": ["Relaxing moves the nearest atoms: 4 Se by 0.09 Å inwards on average.", "It has no moment in this cell, where both spins share an odd number of electrons equally, though a lone vacancy would have at least one unpaired. The crystal's gap in r²SCAN is 1.50 eV, and the vacancy leaves 1.0 holes in the valence band or near it. Electrons or holes crowd the band of so small a cell, and an estimate of that, 0.18 eV, has been taken off the energy. Even so, the vacancy's energy can lie 0.5 eV from a lone one's.", "A learned potential (PET-OMat) gave DFT its first guess, and found no other low minimum by pushing the atoms around this vacancy."]}, "run_times": {"this_property": ["The learned potential PET-OMat, relaxations of a supercell with a vacancy (63 atoms, 1 defect position): 34 s on 16 vCPUs (AMD EPYC).", "r²SCAN relaxation in a fixed cell, 2 runs (9 k-points, 4 steps): 26 s (64 atoms) and 35 s (63 atoms) on 16 vCPUs (AMD EPYC).", "r²SCAN single point, 4 runs (63 atoms): from 22 s (9 k-points) to 44 s (9 k-points, spin-polarised) on 16 vCPUs (AMD EPYC), summing to 2.4 min.", "r²SCAN single point, 2 runs (8 atoms): 6 s (72 k-points) and 9 s (128 k-points) on 4 vCPUs (Intel Xeon 6975P-C).", "Together these used 64 vCPU-minutes.", "Its runs, timed or not, include those on the perfect crystal, but not any shared ones behind its element's energy."]}}